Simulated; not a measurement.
{"material": "Pm-3m HoRh(110) on R3m NiS(02-21)", "family": "joints between two conductors", "design": {"substrate": "NiS", "film": "HoRh", "fit": 1}, "method": "One abrupt interface between two stoichiometric slabs in vacuum, at 0 K, with the film strained to the substrate. Indices are on the axes of each space group's standard setting. Each crystal was relaxed beforehand in r²SCAN+rVV10 in VASP. The learned potential PET-MAD ranked its faces and endings, and with D3 chose the arrangement, and but for magnetic metals and some other magnets set the film's thinning and inner displacements and each slab's far face, which DFT holds as they are. r²SCAN+rVV10 in our DFT code (PAW, 480 eV, dipole correction) relaxed up to 6 Å on each side of the interface, and the same atoms of each slab alone, for up to three pairs of endings. The values are those of the pair with the highest work of separation less the cost of its two cuts, which is the potential's less what the bare slabs gain in DFT.", "check_against_measurements": {"summary": "The works were compared with published values for 30 pairs. The 6 pairs of solid elements, whose values rest on estimated surface energies, were 0.27 J/m² off (root mean square), but the 24 of a metal on a carbide, nitride or boride, mostly measured as liquid drops and then raised by 28% (the median by which the solid metals' calculated surface energies exceed their liquids' measured surface tensions), were 1.3 J/m² too high on average, and their differences hardly beat predicting none (1.15 against 1.26 J/m²). The work functions of 41 faces, nearly all of elements, were 0.31 eV off, and 0.11 eV too low on average. Works between other compounds, and the distance, are unchecked. About a fifth of the library was added after this comparison: most of its magnets, ordered alloys and semimetals, every crystal of over 24 atoms, and those with Pr, Nd or a noble gas.", "properties": {"work of separation": {"bar": "missed, with an error in a change of 1.18 J/m², against a bar of 0.45 and 1.44 for predicting no change", "least_change_taken_as_resolved": "1.45 J/m²"}, "contact potential": {"bar": "missed, with an error in a change of 0.41 eV, against a bar of 0.30 and 0.82 for predicting no change", "least_change_taken_as_resolved": "0.45 eV"}}}, "known_limit": "Where our DFT code holds a lanthanide's 4f shell in the core, it uses pslibrary's PAW files with an added f projector. That projector was set by agreement with VASP, so a repeat in VASP isn't wholly independent.", "warnings": ["The 4f electrons of Ho are held in the core, as for a trivalent atom, by pslibrary's PAW files with an added f projector that was set by agreement with VASP.", "Nothing tests how far the two crystals would react in time, or whether this interface could be grown. Other faces, endings or oxygen contents can give very different values."], "caution": "Some of these results are doubtful; see the notes after them.", "substrate": {"formula": "NiS", "space_group": "R3m", "lattice_lengths_A": [9.471, 9.471, 3.118], "face": "(02-21)", "cells_in_the_ending": 1, "outer_planes_before_relaxing": "Ni, S₂ at 0.9 Å, Ni₂ at 1.2 Å, S at 1.7 Å", "on_the_relaxed_bare_face": "each element's outermost atom lies at a depth of 0.0 Å for S and 0.6 Å for Ni", "bare_work_function_eV": 5.39}, "film": {"formula": "HoRh", "space_group": "Pm-3m", "lattice_lengths_A": [3.374, 3.374, 3.374], "face": "(110)", "cells_in_the_ending": 1, "outer_planes_before_relaxing": "HoRh, HoRh at 2.4 Å", "on_the_relaxed_bare_face": "each element's outermost atom lies at a depth of 0.0 Å for Ho and 0.3 Å for Rh", "note": "The lattice lengths are the unstrained crystal's, and the bare levels the strained film's.", "bare_work_function_eV": 3.67}, "fit": "2 cells of HoRh(110) on 1 of NiS(02-21), with [1-1-1] along [10-1-2], in 32.5 Å² and 50 atoms; the film is strained by +1.8% and −0.8% in the plane and −0.5% along its normal", "values": {"work_of_separation_J_per_m2": 2.9, "shortest_distance_across_A": 2.35, "contact_potential_eV": -1.71}, "standard_errors": {}, "definitions": {"work_of_separation_J_per_m2": "The energy to part the interface into two relaxed slabs, with the film still strained.", "shortest_distance_across_A": "The shortest distance between an atom of the substrate and one of the film.", "contact_potential_eV": "The film's work function less the substrate's, on the bare faces that join."}, "search": ["the learned potential PET-MAD, with D3's dispersion, relaxed 32 placings, and has a work of separation of 2.91 J/m² for this one", "NiS ends, before relaxing and in one cell of its face, in Ni, S₂ at 0.9 Å, Ni₂ at 1.2 Å, S at 1.7 Å", "HoRh ends, before relaxing and in one cell of its face, in HoRh, HoRh at 2.4 Å", "the potential has no spin, and was given Y in place of Ho"], "other_endings": [], "bonding": "shortest distance across 2.35 Å (Rh–S, the film's atom first); contacts within 1.17 times their covalent radii and 0.7 Å of both atoms' shortest: Rh–S 9.2 per nm² at 2.35–2.62 Å, Ho–S 12.3 per nm² at 2.66–2.83 Å, Rh–Ni 9.2 per nm² at 2.67–2.72 Å, Ho–Ni 18.4 per nm² at 2.82–3.31 Å", "structure": {"cell_A": [[5.85, 0.0, 0.0], [-1.817, 5.561, 0.0], [0.0, 0.0, 35.84]], "symbols": "S Ni Ni S S Ni S Ni Ni S S Ni S Ni Ni S S Ni S Ni Ni S S Ni S Ni Ni S S Ni Ho Rh Ho Rh Ho Rh Ho Rh Ho Rh Ho Rh Ho Rh Ho Rh Ho Rh Ho Rh", "substrate_atoms": 30, "positions_from_the_learned_potential_A": [[1.66, 2.29, 6.68], [-0.29, 1.72, 7.3], [1.73, 0.26, 7.31], [-1.13, 3.74, 7.23], [3.91, 0.09, 7.23], [2.64, 3.63, 8.13], [0.63, 0.87, 9.1], [4.42, 0.19, 9.44], [-1.19, 4.26, 9.44], [3.57, 2.24, 9.79], [1.03, 4.09, 9.79], [1.53, 2.11, 10.71], [3.59, 4.95, 11.44], [1.54, 4.25, 11.97], [3.56, 2.78, 11.97], [2.5, 0.73, 12.27], [-0.08, 2.6, 12.27], [0.43, 0.61, 13.18], [2.5, 3.5, 13.9], [0.46, 2.78, 14.43], [2.49, 1.28, 14.41], [-0.38, 4.78, 14.81], [4.69, 1.29, 14.84], [3.4, 4.83, 15.43], [1.58, 1.86, 16.39], [5.23, 1.3, 17.03], [-0.24, 5.32, 16.98], [-0.66, 3.4, 17.98], [2.04, 5.01, 17.21], [3.18, 3.03, 17.26], [3.39, 4.86, 29.16], [4.3, 2.07, 28.88], [-0.54, 3.47, 26.67], [2.38, 3.46, 26.76], [3.39, 4.85, 24.27], [4.3, 2.07, 24.27], [-0.53, 3.45, 21.84], [2.38, 3.45, 21.82], [3.43, 4.93, 19.47], [4.22, 1.98, 19.6], [1.37, 2.08, 29.16], [0.47, 4.85, 28.88], [3.29, 0.69, 26.67], [0.37, 0.68, 26.76], [1.37, 2.07, 24.27], [0.46, 4.85, 24.27], [3.27, 0.68, 21.93], [0.37, 0.71, 21.85], [1.42, 2.06, 19.26], [0.54, 5.01, 19.56]], "relaxed_positions_A": [[1.66, 2.29, 6.68], [-0.29, 1.72, 7.3], [1.73, 0.26, 7.31], [-1.13, 3.74, 7.23], [3.91, 0.09, 7.23], [2.64, 3.63, 8.13], [0.63, 0.87, 9.1], [4.42, 0.19, 9.44], [-1.19, 4.26, 9.44], [3.57, 2.24, 9.79], [1.03, 4.09, 9.79], [1.53, 2.11, 10.71], [3.59, 4.95, 11.44], [1.54, 4.25, 11.97], [3.56, 2.78, 11.97], [2.5, 0.73, 12.27], [-0.08, 2.6, 12.27], [0.45, 0.6, 13.18], [2.49, 3.52, 13.92], [0.46, 2.76, 14.45], [2.49, 1.29, 14.41], [-0.4, 4.78, 14.83], [4.68, 1.29, 14.88], [3.37, 4.81, 15.45], [1.58, 1.9, 16.36], [5.05, 1.24, 17.12], [-0.3, 5.33, 16.98], [-0.68, 3.41, 18.03], [1.99, 5.0, 17.26], [3.18, 3.05, 17.26], [3.39, 4.82, 29.04], [4.3, 2.03, 28.75], [-0.54, 3.43, 26.55], [2.38, 3.42, 26.63], [3.39, 4.82, 24.15], [4.3, 2.04, 24.15], [-0.52, 3.4, 21.75], [2.37, 3.42, 21.76], [3.43, 4.9, 19.49], [4.15, 1.94, 19.55], [1.37, 2.04, 29.04], [0.47, 4.81, 28.75], [3.29, 0.65, 26.55], [0.37, 0.64, 26.63], [1.37, 2.04, 24.15], [0.46, 4.82, 24.15], [3.25, 0.65, 21.86], [0.37, 0.68, 21.79], [1.4, 2.02, 19.18], [0.58, 4.98, 19.47]], "largest_force_eV_per_A": 0.039}, "notes_on_the_results": {"warnings": ["The joined cell has rearranged, moving an atom of Ni in NiS by 1.3 Å, and another search could end elsewhere."]}, "run_times": ["structure search with the learned potential PET-MAD and D3 (50 atoms): 97 s on 16 vCPUs (AMD EPYC).", "r²SCAN+rVV10 relaxation of a slab in our DFT code, 3 runs (20 to 50 atoms): 53 to 204 s each on 16 vCPUs (Intel Xeon).", "r²SCAN+rVV10 single point of a slab in our DFT code, 3 runs (20 to 50 atoms): 29 to 118 s each on 16 vCPUs (Intel Xeon)."]}